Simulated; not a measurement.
{"formula": "Ag2(NO3)Br", "space_group": "Pnma", "property": "point defect", "of": {"defect": "O vacancy", "site": ["O", "8d", 0.0719, 0.0363, 0.6178]}, "method": {"name": "DD-RSH-CAM supercell at one k-point, with the atoms held where r²SCAN left them after a search in PBEsol, and corrected for its size", "program": "VASP 6.6.1, with our DFT code for the band gap and the permittivities, and pydefect 0.10.1 for the correction", "known_error": "Seven anion vacancies' levels were 0.2 eV from measured ones on average."}, "notes": ["In our tests on nine oxides of Zn, Cd or main-group metals, DD-RSH-CAM's gap was always wider than the measured one, by 0.7 eV on average. So this gap may be too wide, and levels may lie nearer one edge or both than is given.", "The remaining notes are on the crystal's structure and ground state.", "r²SCAN puts Cu's and Ag's filled d levels too high, so such a compound's gap is typically 0.8 to 1.5 eV too narrow, and can close."], "caution": "Some of these results are doubtful; see the notes after them.", "structure": {"cell": {"a": 6.734, "b": 5.08, "c": 13.001}, "sites": [["Ag", "4c", 0.1399, 0.25, 0.2486], ["Ag", "4c", 0.2599, 0.25, 0.9733], ["N", "4c", 0.1456, 0.25, 0.6489], ["Br", "4c", 0.3885, 0.25, 0.4105], ["O", "4c", 0.2882, 0.25, 0.7102], ["O", "8d", 0.0719, 0.0363, 0.6178]], "relaxed_in": "r²SCAN", "starting_structure": "a measured one from the Crystallography Open Database"}, "values": {"host_band_gap_eV": 4.66, "stable_charges": [0], "further_charges_may_be_stable": true, "transition_levels": []}, "ground_state": {"method": "r²SCAN", "program": "our DFT code", "energy_above_hull_meV_per_atom": 0, "magnetic_order": "none"}, "notes_on_the_results": {"notes": ["By its imaginary polar vibration the perfect crystal would distort at 0 K, and these numbers are for the undistorted form.", "Charges from +4 to 0 were calculated, in a supercell of 112 atoms whose images lie 12.2 Å apart. There, at one mean-value k-point, away from Γ, VASP relaxed six defect structures with PBEsol, and then, with r²SCAN, the best at each charge that the defect held. A relaxation stops, often at its first step in the second functional, once it is predicted to gain under 4 meV more in the first or 8 meV in the second, and that gain is counted. One that runs out of steps may have up to 50 meV left. The size correction (after Kumagai and Oba) uses a static permittivity taken as 9.4 to 9.7 by axis. In our DFT code's perturbation theory with r²SCAN a polar vibration is imaginary, at 61i cm⁻¹, so the crystal has no static permittivity of its own, and that vibration is taken as real and very soft. Of two sites it is on the one that is lowest at a charge of +2, by 0.25 eV in PBEsol. Its other charges were started only there, and on another site its levels may differ.", "VASP then ran DD-RSH-CAM on one of the defect's structures and on the perfect cell, with the atoms held. Those are the states that were stable in r²SCAN or might become so, and the hybrid hasn't tested any other charge. The valence-band top is the perfect cell's highest level, moved by r²SCAN's step from its k-point to the true top, and the gap of 4.7 eV is DD-RSH-CAM's by our DFT code. DD-RSH-CAM's share of exact exchange falls from 100% at short range to 25% at long range, which is the inverse of the crystal's electronic permittivity, and is half way between at 0.4 Å.", "The defect is neutral at every Fermi level, with no level found in the gap. No positive state was found to be stable in the gap. No negative state was found to be stable in the gap.", "Counting from the valence-band top, the study from r²SCAN's energies, in HSE06's gap of 3.1 eV, has no level in the gap.", "At a charge of 0, its nearest N (at first 1.26 Å away) moves about 0.5 Å inwards.", "At a charge of 0, DD-RSH-CAM leaves a force of 2.2 eV/Å, net of any in the perfect cell, on an atom, so that state might gain up to some tenths of an eV by relaxing.", "No run was made at a negative charge, since the search stops where PBEsol shows no level of the defect's own for more electrons, so such a state isn't ruled out."]}, "run_times": {"this_property": ["Our DFT code, r²SCAN DFPT permittivity and Born charges with their ground state (28 atoms, 32 k-points, further k-points of its own for the field's response): 52 s on 16 vCPUs (AMD EPYC).", "Our DFT code, RPA@r²SCAN dielectric matrix at one q-point with its ground state (28 atoms, 2 k-points, 1,855 empty bands, 150 eV screening cutoff): 81 s on 16 vCPUs (AMD EPYC).", "Our DFT code, DD-RSH-CAM single point (28 atoms, 30 k-points): 3.6 min on 16 vCPUs (AMD EPYC).", "Our DFT code, DD-RSH-CAM's screened stand-in single point with band energies (28 atoms, 30 k-points, bands at 3 k-points): 7.7 min on 16 vCPUs (AMD EPYC).", "Our DFT code, r²SCAN single point (28 atoms, 24 k-points): 21 s on 4 vCPUs (AMD EPYC).", "Our DFT code, r²SCAN single point (28 atoms, 80 k-points): 11 s on 16 vCPUs (AMD EPYC).", "Our DFT code, HSE06 single point with band energies (28 atoms, 30 k-points, bands at 3 k-points): 4.2 min on 16 vCPUs (AMD EPYC).", "Our DFT code, r²SCAN single point with band energies (28 atoms, 64 k-points, bands at 4 k-points): 11 s on 16 vCPUs (AMD EPYC).", "Our DFT code, r²SCAN DFPT Γ-point phonons, permittivity and Born charges with their ground state (28 atoms, 32 k-points, further k-points of its own for the field's response): 2.0 min on 16 vCPUs (AMD EPYC).", "pydefect, finite-size charge corrections, 5 runs: 2 to 3 s each on 4 vCPUs (AMD EPYC), summing to 13 s.", "Its runs, timed or not, include those on the perfect crystal, and the semilocal search for the defect's structures."]}}